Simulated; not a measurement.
{"step": "Al(N(CH3)2)F* → Al(N(CH3)2)* + F*", "face": "RhAl(110)", "about": "Part of a network of reactions for the thermal atomic layer deposition of RhAl on itself. The slab was cut from the crystal at rev-vdW-DF2's lattice (a = 2.990 Å), and is 6.4 Å thick, with its lowest 50% of atoms held and Al and Rh outermost. In rev-vdW-DF2 it had the lowest surface energy of 8 endings of 5 low-index faces that aren't polar, each in its smallest cell, at chemical potentials midway between those of the film's equilibria with its two neighbouring solids. In rev-vdW-DF2's tests of this slab with Cl, CO and an adatom, a finer k-mesh than the energies' moved an energy of adsorption by up to 0.04 eV (2.3%), a wider cell (where the site was the same) by 0.009 eV (0.5%), and more held layers by 0.06 eV (3.7%), where the percentages are of those energies' mean size.", "method": "Plane-wave PAW DFT in our DFT code. rev-vdW-DF2 made the structures and vibrations, from starts that learned potentials proposed, and r²SCAN+rVV10, optB88-vdW and RPBE are single points on those structures. optB88-vdW is close kin to rev-vdW-DF2, so their agreement shows little, and RPBE has no dispersion, so it binds large fragments too weakly. A star marks what is adsorbed. Each fragment is alone in its cell on a clean face, where a film that grows is crowded and rough. Energies are electronic, with no zero-point energy unless they say so. The slab is Al32Rh32, with its lowest 32 atoms held, in a cell of 1.01 nm² by 25 Å, with a dipole correction. Its k-mesh is 2×2 shifted for structures and 3×3 for energies, which are extrapolated from a Gaussian smearing of 0.2 eV. Each energy had a search for lower electronic states. rev-vdW-DF2's also tested for a magnet, and the other methods have spin only where it found one. Wavenumbers are with the slab held still, so by the reduced mass the stretch of a bond to one of its atoms is too low, by up to about half where that atom is much the lighter. Reactants and products are each at their lowest found, and apart, from runs that aren't among those timed here. Atoms count as bonded within 1.22 times the sum of their covalent radii plus 0.1 Å, and hollows of different stacking aren't told apart.", "search": "The learned potential PET-MAD began 18 scans and 40 guesses with the bonds half made, and refined the lowest, which it also tried at 24 other places. Another learned potential climbed from 32 copies of the lowest tops. DFT tried 1 of the lowest paths, and a lower one may exist. Moves between sites and conformers are taken to be faster than the step. One calculator jumped between all these structures, which is the likely cause of any warning on its trajectory's energy.", "known_errors": ["Against 15 barriers of small molecules on Ru, Rh, Ir and NiAl, derived from measurements (three are those of functionals that match molecular beams, one of them RPBE), the mean absolute error was 0.41 eV (46% of the mean size) in rev-vdW-DF2, 0.50 (55%) in r²SCAN+rVV10, 0.35 (39%) in optB88-vdW and 0.16 (18%) in RPBE. On average rev-vdW-DF2 put the 7 from the gas 0.56 eV (77%) too low, the 5 splittings on the surface 0.29 eV (31%) too low and the 3 recombinations 0.28 eV (22%) too high. In rev-vdW-DF2, 29 differences between them of over 0.2 eV (0.87 on average) were 58% off, and 86% had the right sign. So rev-vdW-DF2 missed our pass mark (0.2 eV and 25%, with differences under 50% off and 85% right in sign). RPBE met it. Trends between faces are barely tested. No measured case had a halogen, a precursor or a large ligand, or was on Mo or a silicide.", "In all 26 whole reactions that were checked against tabulated enthalpies (of metal halides, carbonyls and RuO₄), all four methods put the way from the gaseous precursor to the film too far uphill, by a mean 1.6 to 1.9 eV a molecule (47% to 57% of the mean size). Their spread doesn't show this error, and how it's shared among the steps is unknown.", "A random 162 steps were searched again on PET-MAD alone, about three times as hard and from another seed. In rev-vdW-DF2 its top was over 0.1 eV lower (about 14% of a typical barrier) in 24, and that much higher in 11. Only 10 of the lower ones were converged saddles that lead to the products, and those were at most 0.5 eV lower.", "As a test of the program alone, VASP made r²SCAN+rVV10 single points on the same structures for 1099 steps of smaller fragments without spin. Its barriers differed from our DFT code's by a mean 0.004 eV (0.6% of their mean size), and by at most 0.03."], "outcome": "The top is a saddle that was converged on DFT's forces, with a negative curvature along its mode. DFT relaxations from its two sides gave the structures before and after it. Those could stop at 0.05 eV/Å, so either may be a shelf and no true minimum.", "top_above_the_reactants_eV": {"rev-vdW-DF2": 1.12, "r²SCAN+rVV10": 1.23, "optB88-vdW": 1.11, "RPBE": 0.83, "range": "0.40 eV, 37% of their mean size (0.12 eV without RPBE)"}, "reaction_energy_eV": {"rev-vdW-DF2": 1.04, "r²SCAN+rVV10": 1.05, "optB88-vdW": 1.04, "RPBE": 0.69, "range": "0.36 eV, 38% of their mean size (0.01 eV without RPBE)", "signs": "agree"}, "rates": {"about": "By transition-state theory, at kT/h over the highest in free energy of the top and the two sides, with no tunnelling, diffusion or count of equivalent paths. Where two fragments meet, a constant is per site, and is to be multiplied by both coverages. The adsorbate's atoms vibrate harmonically on a rigid slab, with imaginary modes and those under 50 cm⁻¹ raised to that, which understates the entropy of what is loosely bound.", "°C": [200, 300, 400], "forward": {"rev-vdW-DF2_zero_point_change_to_the_top_eV": -0.04, "rev-vdW-DF2_prefactor_over_the_top_at_300_°C_per_s": "4.0e+13", "log10_rate_constant_per_s": {"rev-vdW-DF2": [2.0, 4.0, 5.5], "r²SCAN+rVV10": [0.8, 3.1, 4.7], "optB88-vdW": [2.1, 4.2, 5.6], "RPBE": [5.1, 6.7, 7.7], "range": [4.3, 3.6, 3.0], "range_without_RPBE": [1.3, 1.1, 0.9]}}, "backward": {"rev-vdW-DF2_zero_point_change_to_the_top_eV": 0.0, "rev-vdW-DF2_prefactor_over_the_top_at_300_°C_per_s": "1.1e+12", "log10_rate_constant_per_s": {"rev-vdW-DF2": [11.1, 11.3, 11.4], "r²SCAN+rVV10": [10.1, 10.5, 10.7], "optB88-vdW": [11.4, 11.5, 11.6], "RPBE": [10.6, 10.8, 11.0], "range": [1.3, 1.0, 0.9], "range_without_RPBE": [1.3, 1.0, 0.9]}}}, "in_rev-vdW-DF2": {"apart": {"Al(N(CH3)2)F*": "Al to 2 Al and 2 Rh; N to 1 Al", "Al(N(CH3)2)*": "Al to 2 Al and 2 Rh", "F*": "F to 1 Al"}, "along_the_path": {"before": {"eV_against_the_top_on_the_structures_mesh": -0.79, "parting_Al1–F11_Å": 1.82, "bonded": "Al to 2 Al and 2 Rh; F to 1 Al"}, "top": {"eV_against_the_top_on_the_structures_mesh": 0.0, "parting_Al1–F11_Å": 2.56, "bonded": "Al to 2 Al and 2 Rh; F to 1 Al"}, "after": {"eV_against_the_top_on_the_structures_mesh": -0.14, "parting_Al1–F11_Å": 3.78, "bonded": "Al to 2 Al and 2 Rh; F to 1 Al"}}, "at_the_top": {"bonds_to_the_slab_Å": {"Al1–Rh(s)": [2.37, 2.74], "Al1–Al(s)": [2.81, 3.13], "F11–Al(s)": [1.76]}, "own_bonds_Å": {"Al1–N6": 1.78, "C2–N6": 1.45, "N6–C7": 1.46}, "bader_charge_e": 0.14, "bader_charges_e": {"Al1": 1.77, "C2": 0.35, "N6": -1.43, "C7": 0.34, "F11": -0.91}, "work_function_eV": {"clean": 5.05, "with_it": 4.75}, "d_band_centre_of_the_bonded_atoms_when_clean_eV": -1.61, "largest_move_of_a_slab_atom_Å": 0.47, "wavenumbers_cm-1": "130i 26 44 63 95 113 139 178 198 235 238 288 384 467 658 975 1055 1075 1121 1151 1261 1398 1419 1421 1436 1447 1468 2874 2882 2910 2919 2969 3032", "structure_Å": "Al1 0.00 0.00 1.89; C2 0.57 0.29 4.71; H3 0.97 -0.53 5.33; H4 -0.01 0.95 5.37; H5 1.42 0.86 4.30; N6 -0.26 -0.23 3.63; C7 -1.39 -1.00 4.12; H8 -1.99 -1.39 3.27; H9 -2.05 -0.39 4.76; H10 -1.05 -1.87 4.71; F11 2.46 0.69 2.14; Al(s) -2.26 1.04 -0.02; Al(s) 1.29 -1.49 -0.12; Rh(s) -1.30 -1.38 -0.09; Rh(s) 0.34 1.02 -0.22; Al(s) 2.91 0.97 0.46"}}, "run_times": ["a search for a fragment's poses with the learned potential PET-MAD (75 atoms): 428 s on 16 vCPUs (Intel Xeon).", "a search for a step's saddles with the learned potential PET-MAD (75 atoms): 1,214 s on 16 vCPUs (Intel Xeon).", "rev-vdW-DF2 search for a saddle and its ends in our DFT code, with the learned potential PET-MAD choosing the steps (75 atoms): 595 s on 16 vCPUs (Intel Xeon).", "rev-vdW-DF2 relaxation of a slab in our DFT code (64 atoms): 21 s on 16 vCPUs (AMD EPYC).", "rev-vdW-DF2 single point on a slab in our DFT code, with a search for lower electronic states, 3 runs (64 to 75 atoms): 12 to 161 s each on 16 vCPUs (AMD EPYC).", "r²SCAN+rVV10 single point on a slab in our DFT code, with a search for lower electronic states, 2 runs (64 to 75 atoms): 72 to 93 s each on 16 vCPUs (AMD EPYC).", "optB88-vdW single point on a slab in our DFT code, with a search for lower electronic states, 2 runs (64 to 75 atoms): 21 to 78 s each on 16 vCPUs (AMD EPYC, Intel Xeon).", "RPBE single point on a slab in our DFT code, with a search for lower electronic states, 2 runs (64 to 75 atoms): 18 to 25 s each on 16 vCPUs (AMD EPYC).", "searches for saddles and their ends with a learned potential, and not DFT (75 atoms): 44 s on one shared H100.", "rev-vdW-DF2 force constants of an adsorbate by finite differences in our DFT code, 2 runs (75 atoms): 371 to 413 s each on 16 vCPUs (AMD EPYC)."]}